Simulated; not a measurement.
{"property": "capture of carriers at a defect's level", "host": "Hf₀.₅Zr₀.₅O₂ in hafnia's polar orthorhombic form, with Hf and Zr in alternate (001) planes", "formula": "HfZrO4", "space_group": "Pc", "defect": "La on a site of Zr next to an interstitial H", "symbol": "La_Zr–H_i", "level": "(-1/-2)", "method": "Every value is calculated by DFT, and not measured, in our plane-wave PAW DFT code. Each is under its method's name: the screened hybrid HSE06; DD-r²SCAN, which is r²SCAN with a share of 1/ε∞ = 0.205 of unscreened exact exchange; the middle-range hybrid HISS; or plain r²SCAN, whose gap is too narrow. The cell has 144 sites, on r²SCAN's lattice, with one mean-value k-point and smooth cutoffs centred on 510 eV (HSE06 and HISS) and 540 eV (DD-r²SCAN and r²SCAN). Each charge's start came from a search of many sites, shapes and spins in r²SCAN and HSE06, on an earlier build. HSE06 relaxed those starts. To find two states that a downhill path joins, one charge's structure is then given the other charge and relaxed. Each method relaxed both states at those spins, and followed each along the line through the minima, with closed shells kept unpolarised. Lower electronic states were searched for at both minima's structures, and not at the other points. The points take a looser SCF tolerance than the default, which moved a test's energy by under 0.2 meV. Where the carrier leaves its orbital on the defect, the difference of the two curves is extended as a straight line. Levels have Kumagai and Oba's correction (Phys. Rev. B 89, 195205), and count from that method's own band edges. The ions beyond the cell are added, as a second vibration that a point charge displaces, to the relaxation energies, Huang–Rhys factors, light, barriers and cross-sections. Cross-sections follow Alkauskas, Yan and Van de Walle (Phys. Rev. B 90, 075202), on each method's anharmonic curves. All take HSE06's electron–phonon coupling with the bands within 26 meV of the edge, uncorrected for the cell's charge, and a point charge's Sommerfeld factor at HSE06's harmonic mean mass. That analysis is by our own code. There is no spin–orbit coupling, dispersion term, vibrational entropy or narrowing of the gap by vibrations.", "lab_check": {"result": "This kind missed most of the marks that were set before it was compared with measurements. Only its levels passed. The figures are HSE06's, mostly for Si, Ge and GaN, and no gate oxide or silicon nitride was checked.", "levels": "Passed in HSE06 and DD-r²SCAN, and missed in the other two. 55 of 57 were found, and missed by 0.13 eV on average (10% of the gap), and by up to 0.67. DD-r²SCAN's missed by 0.13, HISS's by 0.18 and r²SCAN's by 0.28. Differences within a host missed by 0.14 eV, which is 90% of their mean size, though those over 0.2 eV had the right sign in 93% of pairs. The only three in oxides (Ga₂O₃ and ZnO) were all about 0.4 eV too shallow (34 to 71% of their depth). HSE06's gaps of GaN and AlN are 8% too narrow, and the other hybrids' 5 to 16% too wide. Oxides' gaps may be further off.", "relaxation_energies": "Missed. 20 were too large by 0.17 eV on average (53% of the measured mean), as an offset and not a factor, and the other hybrids' were larger still. In GaN about 0.07 eV of that comes from how the measured ones are defined. Changes within a host were good to 28%, and those over 0.1 eV had the right sign in 96% of pairs. Ten phonon energies were 37% too low, largely as they leave out the ions beyond the cell.", "light": "Missed. All 16 energies were too low, by 0.45 eV on average (17%; DD-r²SCAN's missed by 12% and HISS's by 11%) and by up to 1.3 in ZnO, though changes over 0.2 eV within a host all had the right sign. Ten widths in GaN were within 11% on average, but their order was unreliable.", "cross_sections": "Missed badly. 30 of 44 got a value. The 16 that release under three times their relaxation energy were off by a median factor of 10, and by up to 10⁵. The other 14 were off by a median factor of about 6,000, and by up to 10¹⁰ or more, nearly all too low, as were all 7 at attractive centres.", "barriers": "Missed. The cross-sections' own had a value for only 11, which missed by 0.02 eV on average, or as much as their size. Of the 16 classical barriers on the curves, 8 were under 0.1 eV, and the rest were 0.12 to 2.3 eV. So a high barrier or a small cross-section here doesn't show that the real capture is slow."}, "known_error": "A random sample, of 69 levels of 25 defects, was repeated in HSE06 in a cell about twice as large, at one k-point. In gaps over 2 eV the levels moved by 0.3% of the gap on average, the relaxation energies by 1.5% of their mean and the barriers by 5% of theirs. In narrower gaps those were 1.3%, 7% and 27%, the last mostly in a few cases. Cross-sections typically moved under twofold, but at worst by over 10⁵ (in Ge). By the later, fuller set of those repeats, about one in nine distances between the minima, and one in seven Huang–Rhys factors, moved by 10% or more. Searching 26 crossings in all coordinates changed their barriers by about 20% of their mean, and lowered 5 by over 0.1 eV. In a small cell, VASP's HSE06 repeated 172 sums of the two relaxation energies to 0.3% of their mean in the wider gaps, and to 0.5% in the narrower. In one more it ended in another electronic state, and was 55% higher. A barrier that rests on an extended curve is rough. Searching 61 defects again, with three times the random moves, found a lower state at 7 of their 183 stable charges (4%).", "definitions": "Q is the mass-weighted distance along the straight line from the higher charge's minimum (x = 0) to the lower's (x = 1). A charge's relaxation energy is its energy at the other's structure above its own minimum. Its phonon energy is from the cell's curvature along Q about that minimum, and its Huang–Rhys factor counts the phonons in its relaxation. A barrier on the curves is the least classical energy at which the two states meet, with the carrier at its band's edge. Tunnelling or a crossing off the line can make a real activation energy far lower, and a repulsive centre's field adds to it. Marcus's is (released − λ)²/4λ, for the mean relaxation energy λ, where the two are within twofold. A capture is inverted if it releases more than the final charge's relaxation energy. Light's energies are vertical ones, between the level and that band's edge. They're given where they lie in the gap and both charges keep the carrier on the defect, and don't show that it glows. A width is at half height, for a Gaussian. It takes one vibration along the line for all those in the cell, and so is narrower than they would give wherever soft and stiff ones both take part. A cross-section is for direct capture by many phonons alone, into one final structure, and is the coefficient over √(3kT/m), with the density-of-states mass. It leaves out capture through excited or hydrogen-like states, other vibrations, Auger capture and light, so a real one can be far larger. The carrier is taken to be in its band, though many oxides trap holes by themselves. A host's atom between the sites, with an empty site beside it, has sometimes just swung aside by about 1 Å, with its bonds whole. A small v is a vacancy.", "notes_with_values_in_HSE06_unless_they_name_another_method": ["In this host HSE06 traps a hole with no defect, about 0.35 eV from its band's edge. So a defect binds one only by as much as its level is deeper than that.", "Some of these results are doubtful; see the notes after them."], "band_gap_eV": {"HSE06": 5.62, "DD-r²SCAN": 6.33, "HISS": 6.49, "r²SCAN": 4.47}, "level_above_valence_band_eV": {"HSE06": 5.49, "DD-r²SCAN": 5.95, "HISS": 6.33, "r²SCAN": 4.68}, "distance_between_the_minima_u½Å": {"HSE06": 2.59, "DD-r²SCAN": 2.84, "HISS": 3.37, "r²SCAN": 2.71}, "longest_move_of_an_atom_Å": {"HSE06": 0.17, "DD-r²SCAN": 0.19, "HISS": 0.23, "r²SCAN": 0.19}, "part_of_each_relaxation_energy_from_ions_beyond_the_cell_eV": 0.29, "states": [{"charge": -1, "net_spin_μB": 1, "structure_in_HSE06": "One H lies between the sites, with 1 O at 0.97 Å. One La lies on a 7-fold site of Zr, with 8 O at 2.21 to 2.93 Å and 1 H at 2.93 Å. Those two atoms are 2.93 Å apart.", "relaxation_energy_eV": {"HSE06": 0.93, "DD-r²SCAN": 0.98, "HISS": 1.1, "r²SCAN": 0.78}, "phonon_energy_meV": {"HSE06": 26, "DD-r²SCAN": 24, "HISS": 24, "r²SCAN": 16}, "Huang_Rhys_factor": {"HSE06": 28.0, "DD-r²SCAN": 32.0, "HISS": 37.0, "r²SCAN": 34.0}}, {"charge": -2, "net_spin_μB": 0, "structure_in_HSE06": "One H lies between the sites, with 1 O at 0.97 Å. One La lies on a 7-fold site of Zr, with 8 O at 2.20 to 2.93 Å and 1 H at 2.93 Å. Those two atoms are 2.93 Å apart.", "relaxation_is_a_rough_one_from_an_extended_curve_in": "HSE06, DD-r²SCAN, HISS and r²SCAN", "relaxation_energy_eV": {"HSE06": 0.76, "DD-r²SCAN": 0.88, "HISS": 1.08, "r²SCAN": 0.57}, "phonon_energy_meV": {"HSE06": 29, "DD-r²SCAN": 30, "HISS": 30, "r²SCAN": 24}, "Huang_Rhys_factor": {"HSE06": 20.0, "DD-r²SCAN": 23.0, "HISS": 30.0, "r²SCAN": 15.0}}], "electron_capture": {"reaction": "La_Zr–H_i(-1) + e⁻ → La_Zr–H_i(-2)", "centre": "repulsive", "energy_released_eV": {"HSE06": 0.13, "DD-r²SCAN": 0.38, "HISS": 0.16, "r²SCAN": -0.21}, "barrier_on_the_curves_eV": {"DD-r²SCAN": 0.08}, "Marcus's_barrier_eV": {"HSE06": 0.15, "DD-r²SCAN": 0.08, "HISS": 0.2, "r²SCAN": 0.29}, "absorbed_light_that_frees_the_carrier_eV": {"HSE06": 1.06, "DD-r²SCAN": 1.35, "HISS": 1.26, "r²SCAN": 0.57}, "direct_multiphonon_cross_section_at_300_K_cm²": {"HSE06": 5.8e-19, "DD-r²SCAN": 1.2e-17, "HISS": 6.1e-20, "r²SCAN": 1.2e-21}, "its_range_among_the_hybrids_in_decades": 2.3, "in_HSE06": {"coupling_eV_per_u½Å": 0.027, "coupling_taken_at": "La_Zr–H_i(-2)", "Sommerfeld_factor_at_300_K": 0.015, "coefficient_at_300_K_cm³_per_s": 5e-12, "cross_section_cm²": {"150 K": 1e-20, "450 K": 3.7e-18}, "its_activation_energy_near_300_K_eV": 0.13}}, "hole_capture": {"reaction": "La_Zr–H_i(-2) + h⁺ → La_Zr–H_i(-1)", "centre": "attractive", "energy_released_eV": {"HSE06": 5.49, "DD-r²SCAN": 5.95, "HISS": 6.33, "r²SCAN": 4.68}, "barrier_on_the_curves_eV": {"HSE06": "over 2.5", "DD-r²SCAN": "over 2.5", "HISS": "over 2.5", "r²SCAN": "over 2.5"}, "Marcus's_barrier_eV": {"HSE06": "over 2.5", "DD-r²SCAN": "over 2.5", "HISS": "over 2.5", "r²SCAN": "over 2.5"}, "emitted_light_eV": {"HSE06": 4.56, "DD-r²SCAN": 4.98, "HISS": 5.24, "r²SCAN": 3.9}, "its_width_at_0_K_eV": {"HSE06": 0.5, "DD-r²SCAN": 0.5, "HISS": 0.5, "r²SCAN": 0.47}, "doubts_on_the_cross_section": "In HSE06 the capture releases over three times its relaxation energy, where one vibration gives far too little, and other routes usually take over. An attractive centre often captures much faster through its hydrogen-like states.", "direct_multiphonon_cross_section_at_300_K_cm²": {"HSE06": "under 1e-24", "DD-r²SCAN": "under 1e-24", "HISS": "under 1e-24", "r²SCAN": "under 1e-24"}, "in_HSE06": {"coupling_eV_per_u½Å": 0.0047, "coupling_taken_at": "La_Zr–H_i(-2)", "Sommerfeld_factor_at_300_K": 18.0}}, "agreement_between_methods": {"the_level_lies": {"in the gap's upper half": "HSE06, DD-r²SCAN and HISS", "outside the gap": "r²SCAN"}, "the_lower_barrier_on_the_curves_is": {"the electron's": "HSE06, DD-r²SCAN, HISS and r²SCAN"}, "the_electron's_capture_is": {"not inverted": "HSE06, DD-r²SCAN, HISS and r²SCAN"}, "the_hole's_capture_is": {"inverted": "HSE06, DD-r²SCAN, HISS and r²SCAN"}, "range_of_λ_among_the_hybrids_as_percent_of_its_mean": 26}, "atoms_in_HSE06": {"orbital_that_takes_the_carrier": "By Löwdin's projections at x = 0.5 and one k-point, which can make like atoms differ, it has 37% on Zr1 (mostly d), 21% on Zr2 (mostly d) and 14% on Hf2 (mostly d), and 14% on the half of the atoms that is furthest from the defect.", "bonds_and_near_distances_that_change_most_Å_from_-1_to_-2": ["Zr1–O11 2.377 → 2.549", "O13–Hf3 2.130 → 2.035", "Hf2–O14 2.131 → 2.215", "Zr2–O16 2.075 → 2.152", "Zr2–O15 2.158 → 2.222", "Zr1–O12 2.169 → 2.223"], "columns": "atom | place at x = 0, in Å from the defect's middle | move to x = 1, in Å | moments at x = 0 and 1, in μB | Bader charges likewise", "nearest_atoms": ["H1 | -1.44 0.20 -0.22 | 0.00 0.02 0.01 | 0.00 0.00 | 0.58 0.57", "La1 | 1.44 -0.20 0.22 | 0.00 0.01 -0.01 | 0.01 0.00 | 2.19 2.19", "O1 | -0.70 0.72 -0.56 | -0.01 0.03 0.01 | 0.01 0.00 | -1.33 -1.33", "O2 | -2.39 -1.24 -1.10 | 0.01 -0.03 -0.01 | 0.00 0.00 | -1.40 -1.40", "O3 | -3.17 1.39 -0.59 | 0.02 -0.09 -0.11 | 0.03 0.00 | -1.38 -1.37", "O4 | 2.20 1.68 -0.65 | 0.00 0.01 0.01 | 0.00 0.00 | -1.36 -1.36", "O5 | 2.81 -1.41 1.56 | 0.00 0.01 -0.01 | 0.00 0.00 | -1.38 -1.38", "Hf1 | -1.01 -0.34 -2.48 | -0.01 0.02 0.01 | 0.00 0.00 | 2.76 2.76", "O6 | 0.66 0.78 2.27 | 0.01 -0.01 0.01 | 0.00 0.00 | -1.37 -1.37", "O7 | 3.02 -1.42 -1.15 | 0.01 0.00 0.00 | 0.00 0.00 | -1.38 -1.38", "Zr1 | -1.49 2.58 0.26 | -0.12 0.00 0.06 | 0.46 0.00 | 2.40 2.18", "O8 | 0.14 -1.72 -1.18 | 0.01 0.01 0.01 | 0.00 0.00 | -1.40 -1.40", "O9 | -0.01 -1.68 1.53 | 0.00 0.00 0.00 | 0.00 0.00 | -1.38 -1.39", "O10 | -2.60 -1.24 1.45 | 0.00 0.00 0.00 | 0.00 0.00 | -1.40 -1.40", "O11 | 0.23 3.45 -1.13 | 0.03 0.03 -0.03 | 0.01 0.00 | -1.39 -1.38", "O12 | 0.09 3.44 1.48 | 0.01 -0.01 -0.01 | 0.02 0.00 | -1.40 -1.40", "Hf2 | -3.62 2.43 2.72 | 0.00 0.05 -0.07 | 0.07 0.00 | 2.73 2.55", "O13 | -2.54 3.96 1.58 | 0.08 0.14 0.06 | 0.05 0.00 | -1.42 -1.42", "O14 | -3.13 1.42 4.52 | 0.01 -0.01 -0.01 | 0.00 0.00 | -1.37 -1.37", "Zr2 | -3.97 4.74 0.19 | 0.02 -0.09 0.04 | 0.13 0.00 | 2.66 2.48", "O15 | -5.73 5.74 -0.56 | 0.00 -0.01 -0.01 | 0.00 0.00 | -1.37 -1.37", "Hf3 | -0.97 4.80 2.75 | 0.04 0.01 0.02 | 0.03 0.00 | 2.76 2.74", "O16 | -3.10 6.49 -0.50 | 0.02 -0.01 0.01 | 0.00 0.00 | -1.38 -1.38"]}, "curves_in_HSE06": {"columns": "x | Q in u½Å | the cell's energy in eV above its own minimum, of La_Zr–H_i(-1) | of La_Zr–H_i(-2). Brackets mark a point that the curve leaves out, as one charge's electrons are changing their state there or before it, and a dash one that wasn't obtained.", "points": ["-2.19 | -5.67 | 2.631 | –", "-1.78 | -4.61 | 1.576 | –", "-1.12 | -2.89 | 0.575 | (0.883)", "-0.49 | -1.28 | 0.120 | (0.588)", "0.00 | 0.00 | 0.000 | (0.426)", "0.25 | 0.65 | 0.035 | 0.288", "0.50 | 1.29 | 0.147 | 0.145", "0.75 | 1.94 | 0.346 | 0.040", "1.00 | 2.59 | 0.643 | 0.000", "1.48 | 3.82 | 1.510 | 0.173", "1.88 | 4.86 | 2.564 | 0.621", "2.29 | 5.92 | 3.981 | 1.415", "2.71 | 7.02 | 5.798 | 2.613"]}, "host_crystal": {"primitive_cell_Å": ["0.0000 5.0511 0.0000", "-0.0077 0.0000 5.0781", "5.2654 0.0000 -0.0080"], "supercell_matrix": [[-2, 1, -1], [1, -2, -1], [-1, -2, 1]], "nearest_image_Å": 12.5, "means_over_directions_in_r²SCAN": {"optical_permittivity": 4.88, "static_permittivity": 23.6, "mean_longitudinal_optical_phonon_meV": 83}, "masses_of_one_band_and_valley_in_HSE06": {"electron": {"density_of_states": 1.8, "harmonic_mean": 1.8}, "hole": {"density_of_states": 2.5, "harmonic_mean": 1.7}}}, "notes_on_the_results": {"notes_with_values_in_HSE06_unless_they_name_another_method": ["La_Zr–H_i(-1) is never the lowest charge (a negative U), by at least 1.53 eV: 0 and -2 are equal at 3.87 eV from the valence band's edge.", "This La_Zr–H_i(-2) lies 3.15 eV above the lowest that was found at that charge, and so is metastable. The level between the two charges' lowest states is at 2.34 eV from the valence band's edge.", "In r²SCAN the level lies outside the gap, so one of the two charges would give up its carrier to a band.", "With no defect, this host traps electrons in HSE06, and this level is little deeper than that, if at all. "]}, "run_times": ["HSE06 relaxation and search for lower electronic states in our DFT code, 4 runs (145 atoms): 27 to 41 s each on one H100.", "HSE06 in our DFT code: both charges' relaxations, the points of both curves, and the searches for lower electronic states (145 atoms): 245 s on one H100.", "HSE06 relaxation of the perfect supercell, and band edges in the primitive cell, in our DFT code (144 atoms): 24 s on one H200.", "HSE06 electron–phonon couplings with the band edges in our DFT code (145 atoms): 80 s on one H100.", "DD-r²SCAN in our DFT code: both charges' relaxations, the points of both curves, and the searches for lower electronic states (145 atoms): 374 s on one H100.", "DD-r²SCAN relaxation of the perfect supercell, and band edges in the primitive cell, in our DFT code (144 atoms): 24 s on one H200.", "HISS in our DFT code: both charges' relaxations, the points of both curves, and the searches for lower electronic states (145 atoms): 379 s on one H100.", "HISS relaxation of the perfect supercell, and band edges in the primitive cell, in our DFT code (144 atoms): 34 s on one H200.", "r²SCAN in our DFT code: both charges' relaxations, the points of both curves, and the searches for lower electronic states (145 atoms): 2,284 s on 32 vCPUs (Intel Xeon Platinum 8488C).", "r²SCAN relaxation of the perfect supercell, and band edges in the primitive cell, in our DFT code (144 atoms): 17 s on 32 vCPUs (AMD EPYC)."]}